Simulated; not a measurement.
{"material": "amorphous Si₅₅Sr₃₈Al₇ oxynitride with 48% N", "family": "silicate glasses and oxynitrides", "design": {"base": "Si", "second": "Al", "second_percent": 7, "third": "Sr", "third_percent": 38, "fourth": null, "fourth_percent": 0, "nitrogen": 48}, "nominal_atomic_percent": {"Al": 3.07, "N": 26.93, "O": 29.18, "Si": 24.14, "Sr": 16.68}, "method": "One cell of this glass, which learned potentials quenched from the melt and DFT then relaxed. One cell's values scatter about the glass's. Springs kept the hot anions from pairing. So fast a quench leaves more disorder than a real glass has, and the composition may really crystallise or unmix. VASP then calculated the cells in r²SCAN+rVV10 at one k-point, without spin. A cell counts as relaxed if no force is over 0.15 eV/Å. A learned potential proposes how the ions follow a strain or a field, and directions in which it slides are pinned. That can leave one cell's modulus a fifth too high. The moduli are Voigt's averages, an upper bound. Neighbours are counted within 1.32 times the cation's usual distance to its three nearest anions, and their means are over the cations. The mean bond length averages each kind of bond's median. The formation energy is from the elements' crystals and molecules, whose runs had their own cutoff and k-meshes, with no correction. The electrons' responses are plain r²SCAN's. The spectrum is of independent electrons on a finer mesh, with the empty bands raised by HSE06's shift. Tauc's line is fitted where α is 30,000 to 200,000 per cm, and no gap is given where it ends well below the cells' lowest transitions. The index is at 633 nm, from ε∞ in a finite field, with that spectrum's dispersion.", "check_against_measurements": {"summary": "Against measurements on dense films and bulk glasses of oxides and oxynitrides, this method's mean error, and its root-mean-square error in a change, were: density 1% low and 5% (45 cases); Young's modulus 18% low and 21% (29 cases); index 1% high and 3% (34 cases); dielectric constant κ 3% low and 37% (76 cases); Tauc gap 13% low and 23% (31 cases, and 1 with no value). Over amorphous materials of all sorts, they were 1% high and 2% for 50 bond lengths, and 1% high and 13% for 53 coordination numbers. No formation energy or thermal conductivity was compared.", "properties": {"density": {"bar": "met", "least_change_taken_as_resolved": "12%"}, "Young's modulus": {"bar": "missed, with an error in a change of 21% (23% among films), against a bar of 11% and 64% for predicting no change", "least_change_taken_as_resolved": "26%"}, "refractive index": {"bar": "missed, with an error in a change of 4.1% among films, against a bar of 3.5% and 19% for predicting no change", "least_change_taken_as_resolved": "7%"}, "dielectric constant κ": {"bar": "missed, with an error in a change of 37% (45% among films), against a bar of 15% and 90% for predicting no change", "least_change_taken_as_resolved": "45%"}, "Tauc gap": {"bar": "missed, with an error in a change of 23%, against a bar of 9% and 39% for predicting no change", "least_change_taken_as_resolved": "26%"}, "mean bond length": {"bar": "missed, with an error in a change of 2.7% among films, against a bar of 2% and 22% for predicting no change", "least_change_taken_as_resolved": "4%"}, "mean coordination number": {"bar": "missed, with an error in a change of 13% (15% among films), against a bar of 10% and 69% for predicting no change", "least_change_taken_as_resolved": "17%"}}}, "atoms_in_the_cell": {"Al": 3, "N": 27, "O": 29, "Si": 24, "Sr": 17}, "density_g_per_cm3": 3.624, "youngs_modulus_gpa": 97.839, "mean_coordination": 4.886, "mean_bond_length_angstrom": 2.156, "formation_energy_ev_per_atom": -2.216, "static_dielectric_constant": 10.007, "refractive_index": 1.833, "tauc_gap_ev": 4.563, "bulk_modulus_gpa": 69.601, "shear_modulus_gpa": 38.65, "electronic_dielectric_constant": 3.27, "hse06_gap_between_levels_at_gamma_ev": 3.987, "failures": [], "structure_from_the_learned_potential": {"cubic_cell_side_angstrom": 11.247, "positions_angstrom": {"Al": [[3.912, 1.916, 11.13], [8.324, 6.355, 2.41], [8.073, 0.46, 5.916]], "N": [[4.249, 2.68, 7.696], [8.74, 1.765, 2.511], [1.058, 8.386, 4.171], [10.683, 6.931, 10.377], [8.573, 4.593, 2.88], [5.333, 11.094, 8.181], [9.121, 2.213, 5.28], [6.215, 7.612, 4.989], [9.531, 7.463, 3.356], [4.664, 9.43, 6.433], [8.952, 7.912, 8.925], [8.181, 6.894, 0.503], [3.972, 8.152, 3.977], [10.753, 5.96, 7.71], [1.019, 9.694, 10.96], [6.273, 6.909, 2.29], [3.112, 4.684, 9.461], [3.232, 9.163, 9.039], [10.53, 2.449, 0.409], [0.747, 4.784, 0.16], [0.686, 7.303, 1.643], [5.188, 3.048, 10.376], [2.094, 7.409, 10.793], [0.636, 8.43, 8.227], [8.613, 1.043, 7.596], [2.851, 0.213, 7.317], [2.743, 9.283, 1.872]], "O": [[6.234, 9.556, 2.851], [9.941, 3.461, 7.507], [5.789, 8.103, 10.902], [3.987, 6.831, 6.558], [6.215, 2.955, 3.379], [1.165, 4.143, 6.702], [0.401, 5.756, 3.914], [9.187, 11.035, 4.512], [10.409, 11.081, 9.713], [4.143, 0.849, 1.205], [3.584, 0.861, 9.769], [5.643, 4.9, 8.421], [0.014, 1.516, 3.626], [7.497, 9.96, 6.716], [6.281, 0.459, 5.554], [4.221, 4.75, 4.025], [8.222, 0.771, 11.223], [10.438, 11.189, 1.202], [7.901, 5.688, 6.379], [7.054, 3.37, 0.978], [0.098, 1.309, 6.853], [3.567, 2.269, 3.602], [9.253, 4.244, 10.089], [4.501, 3.906, 1.6], [2.579, 10.642, 4.17], [0.517, 3.585, 9.306], [2.267, 2.63, 11.157], [5.768, 5.581, 0.009], [9.45, 9.195, 0.071]], "Si": [[0.69, 6.494, 0.11], [2.531, 9.099, 3.579], [4.095, 1.102, 8.199], [10.619, 3.773, 10.694], [0.008, 7.27, 3.319], [5.97, 10.53, 6.669], [9.407, 1.306, 0.927], [5.771, 8.102, 3.424], [1.686, 8.689, 9.528], [3.78, 10.083, 7.767], [4.609, 3.43, 3.212], [4.514, 3.825, 8.922], [4.671, 7.942, 5.593], [9.674, 1.326, 3.966], [0.022, 4.388, 7.787], [9.825, 1.931, 6.853], [6.485, 7.004, 0.593], [1.658, 8.55, 0.876], [7.682, 3.231, 2.524], [9.193, 7.68, 10.644], [10.669, 10.286, 11.047], [10.627, 7.346, 8.673], [5.671, 4.01, 0.422], [1.936, 4.01, 10.36]], "Sr": [[0.809, 10.37, 5.941], [7.668, 2.369, 9.56], [11.066, 3.828, 2.49], [8.619, 9.69, 2.433], [9.576, 4.746, 5.23], [3.504, 6.249, 2.293], [1.583, 6.54, 6.131], [8.004, 5.611, 8.639], [4.459, 10.064, 11.19], [5.745, 5.032, 5.912], [1.099, 0.989, 9.128], [2.365, 2.294, 5.819], [4.298, 6.861, 9.231], [4.945, 0.231, 3.508], [8.203, 10.348, 9.084], [8.425, 7.892, 5.861], [1.768, 0.616, 2.111]]}}, "structure_relaxed_by_dft": {"cubic_cell_side_angstrom": 11.225, "positions_angstrom": {"Al": [[3.905, 1.907, 11.112], [8.306, 6.344, 2.416], [8.046, 0.481, 5.911]], "N": [[4.164, 2.672, 7.683], [8.725, 1.785, 2.517], [1.053, 8.36, 4.171], [10.686, 6.897, 10.335], [8.549, 4.59, 2.903], [5.316, 11.085, 8.173], [9.086, 2.196, 5.295], [6.249, 7.653, 4.941], [9.506, 7.451, 3.365], [4.672, 9.396, 6.445], [8.953, 7.887, 8.893], [8.197, 6.851, 0.504], [3.972, 8.144, 3.967], [10.774, 5.957, 7.652], [1.023, 9.698, 10.936], [6.25, 6.91, 2.256], [3.116, 4.711, 9.465], [3.257, 9.126, 9.053], [10.532, 2.41, 0.401], [0.75, 4.768, 0.184], [0.661, 7.305, 1.641], [5.172, 3.04, 10.346], [2.098, 7.403, 10.794], [0.654, 8.432, 8.217], [8.557, 1.049, 7.611], [2.82, 0.177, 7.326], [2.732, 9.271, 1.883]], "O": [[6.181, 9.561, 2.756], [9.906, 3.467, 7.51], [5.869, 8.111, 10.821], [4.042, 6.796, 6.524], [6.177, 2.965, 3.38], [1.142, 4.087, 6.641], [0.403, 5.731, 3.883], [9.145, 11.006, 4.498], [10.356, 11.06, 9.692], [4.15, 0.85, 1.214], [3.564, 0.848, 9.767], [5.643, 4.857, 8.374], [0.011, 1.507, 3.637], [7.484, 9.956, 6.708], [6.257, 0.473, 5.537], [4.167, 4.769, 4.002], [8.178, 0.748, 0.012], [10.405, 11.152, 1.217], [7.885, 5.708, 6.36], [7.034, 3.376, 0.979], [0.072, 1.294, 6.874], [3.522, 2.276, 3.566], [9.234, 4.226, 10.093], [4.485, 3.928, 1.584], [2.556, 10.629, 4.182], [0.526, 3.596, 9.282], [2.269, 2.625, 11.141], [5.761, 5.586, 11.202], [9.448, 9.152, 0.078]], "Si": [[0.698, 6.481, 0.121], [2.521, 9.085, 3.587], [4.055, 1.093, 8.189], [10.608, 3.756, 10.687], [0.002, 7.257, 3.312], [5.953, 10.522, 6.661], [9.382, 1.301, 0.94], [5.759, 8.111, 3.385], [1.704, 8.676, 9.524], [3.782, 10.048, 7.774], [4.569, 3.441, 3.193], [4.487, 3.814, 8.896], [4.704, 7.934, 5.567], [9.643, 1.322, 3.974], [0.033, 4.374, 7.759], [9.78, 1.926, 6.875], [6.507, 6.992, 0.567], [1.644, 8.549, 0.885], [7.655, 3.233, 2.528], [9.196, 7.641, 10.615], [10.644, 10.267, 11.025], [10.632, 7.326, 8.636], [5.654, 4.013, 0.403], [1.942, 4.017, 10.357]], "Sr": [[0.772, 10.3, 5.989], [7.644, 2.361, 9.563], [11.03, 3.786, 2.517], [8.586, 9.668, 2.418], [9.569, 4.749, 5.235], [3.512, 6.268, 2.233], [1.662, 6.438, 6.031], [7.999, 5.581, 8.618], [4.495, 10.044, 11.196], [5.741, 5.0, 5.87], [1.081, 0.993, 9.143], [2.307, 2.206, 5.772], [4.344, 6.859, 9.168], [4.917, 0.24, 3.505], [8.13, 10.307, 9.101], [8.463, 7.914, 5.854], [1.761, 0.636, 2.098]]}}, "run_times": ["melt and quench on the learned potential PET-MAD-S 1.6 (with VASP's single points, to correct its pressure), 6 runs (100 to 101 atoms): 6,822 to 7,288 s each on 4 vCPUs (AMD EPYC).", "r²SCAN+rVV10 relaxation in VASP, 6 runs (100 to 101 atoms): 403 to 1,056 s each on 16 vCPUs (AMD EPYC, Intel Xeon).", "r²SCAN response to a field in VASP, 4 runs (100 to 101 atoms): 1,800 to 2,017 s each on 16 vCPUs (AMD EPYC).", "r²SCAN+rVV10 force constants in VASP, 4 runs (100 to 101 atoms): 516 to 697 s each on 16 vCPUs (AMD EPYC).", "r²SCAN+rVV10 elastic constants in VASP, 6 runs (100 to 101 atoms): 830 to 1,130 s each on 16 vCPUs (AMD EPYC, Intel Xeon).", "HSE06 levels in VASP, 4 runs (100 to 101 atoms): 204 to 310 s each on 16 vCPUs (AMD EPYC).", "r²SCAN optical spectrum in VASP, 4 runs (100 to 101 atoms): 827 to 1,266 s each on 16 vCPUs (AMD EPYC)."]}